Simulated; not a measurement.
{"formula": "La2RhPdP2", "space_group": "P-6m2", "property": "optical response and colour of a metal", "method": {"name": "r²SCAN", "program": "dft", "known_error": "In our tests on 21 metals, its reflectance near 633 nm missed the measured one by 4 percentage points in the median, but by 19 to 28 in copper, TiN and AuAl₂, and in an earlier test by 38 in VN."}, "notes": ["The spectrum is that of independent particles, without local fields or spin–orbit coupling. The free electrons' damping isn't calculated, but taken as 0.1 eV. The transitions between bands are smeared by 0.1 eV, and their lifetimes, which would smooth peaks and dips, are left out.", "A reflectance is a flat surface's at normal incidence, and the colour is that of its mirror reflection in daylight. They and ε are means over polarisations. The film is free-standing and has that mean ε, and the sunlight is AM1.5G. The sphere is far smaller than the wavelength, and a value for a range is a mean over photon energy. The dip is the lowest clear local minimum from 390 to 750 nm, and its place is only rough.", "r²SCAN misplaces the f levels of La, so the transitions from or to them are unreliable.", "The lowest plasmon is taken as the first energy at which ε₁ rises through zero with an ε₂ under 2, or under 5 if that zero is sharp. The strongest peak of energy loss can lie far higher. Over 8 eV ε₁ often grazes zero, so the plasmon can be many eV wide, and another zero could have counted. Its energy hasn't been tested against measurement."], "structure": {"cell": {"a": 4.188, "c": 8.256}, "sites": [["La", "2g", 0, 0, 0.2426], ["Rh", "1c", "1/3", "2/3", 0], ["Pd", "1f", "2/3", "1/3", 0.5], ["P", "1d", "1/3", "2/3", 0.5], ["P", "1e", "2/3", "1/3", 0]], "relaxed_in": "r²SCAN", "starting_structure": "a calculated one from the Open Quantum Materials Database"}, "values": {"unscreened_plasma_energy_of_free_electrons_eV": 3.36, "least_unscreened_plasma_energy_over_polarisations_eV": 0.83, "polarisation_of_plasmon_and_onset": "across c", "lowest_plasmon_eV": 14.35, "interband_onset_eV": null, "reflectance_percent": {"450 nm": 41, "550 nm": 31, "633 nm": 44, "650 nm": 44}, "permittivity_at_633_nm": {"ε1": 2.0, "ε2": 12}, "dip_in_reflectance": {"wavelength_nm": 530, "reflectance_percent": 29}, "interband_ε2": {"0.5 eV": 40, "0.75 eV": 24, "1 eV": 18, "1.25 eV": 16, "1.5 eV": 19, "2 eV": 11, "3 eV": 13, "5 eV": 8.2}, "colour_CIELAB": {"L*": 66, "a*": 15, "b*": -7, "C*": 16}, "sunlight_absorbed_by_an_opaque_piece_percent": 52, "daylight_through_a_10_nm_film_percent": 45, "width_of_hyperbolic_range_eV": 0.02, "absorption_of_a_small_sphere_in_water_um2_per_um3": {"400 to 700 nm": 16, "700 to 1350 nm": 7.5}, "mean_interband_ε2_from_800_to_2500_nm": 21}, "ground_state": {"method": "r²SCAN", "program": "dft", "energy_above_hull_meV_per_atom": 6, "magnetic_order": "none"}, "notes_on_the_results": {"notes": ["The free electrons' plasma energy is 3.36 eV (4.1 across c and 0.8 along c). The plasmon is given for light polarised across c, where the crystal conducts best. That polarisation's ε₁ first rises through zero at 2.12 eV, but with an ε₂ of 7.2 that is too damped to count as a plasmon. The lowest zero that is sharp, or has little loss, is the plasmon at 14.35 eV.", "Up to 8 eV, the mean ε₂ of the transitions between bands has local peaks of 42 at 0.5 eV and 14 at 2.9 eV. For light polarised across c, the ε₂ of the transitions between bands is already over 1 at 0.3 eV, the lowest energy that is looked at, so no onset is given. A clear window, in which it stays under 1 just above the plasmon, is looked for only where the plasmon lies under 5 eV.", "At 633 nm, by axis, ε is −0.53 + 9.9i across c and 7.0 + 16i along c.", "Between 0.5 and 5 eV, a small sphere of it in water absorbs with its most prominent peak at 2.15 eV, where its cross-section for each volume is 21 μm² per μm³ and ε is 0.35 + 6.8i for the polarisation that absorbs most. By 5 eV that cross-section has risen further, to 50. The sphere's plasmon needs ε₁ near −3.5 and a small ε₂.", "From 0.3 eV, the lowest energy that is looked at, to 2.12 eV, ε₁ is negative for one polarisation and positive for another, and that is the widest of several such stretches. But to count as hyperbolic it has to be larger in size than ε₂ in both, and no such range is 0.05 eV wide. Within that stretch it comes nearest at 0.30 eV, where ε is −107 + 83i across c and 23 + 21i along c."]}, "run_times": {"this_property": ["r²SCAN single point with independent-particle optics (6 atoms, 726 k-points, 105 bands, k·p interpolation between the k-points): 89 s on 4 vCPUs (AMD EPYC)."]}}